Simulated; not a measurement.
{"formula": "WO3", "space_group": "P6_3/mcm", "property": "a calculation that gave no result", "of": {"calculation": "a search for hops corrected by DFT", "settings": {"ion": "O", "by": "interstitial", "charge": 0, "directions": 1}}, "method": {"name": "a search for hops corrected by DFT, for the crystal as relaxed in r²SCAN", "program": "UPET 0.3.1, and the DFT code"}, "notes": ["The remaining notes are on the crystal's structure and ground state.", "The gap in r²SCAN is typically 20 to 30% too narrow, by our tests."], "caution": "The crystal's structure or ground state is in some doubt; see the notes after the results.", "structure": {"cell": {"a": 7.453, "c": 7.498}, "sites": [["W", "6g", 0.464, 0, 0.25], ["O", "6f", 0.5, 0, 0], ["O", "12j", 0.2076, 0.7841, 0.25]], "relaxed_in": "r²SCAN", "starting_structure": "a calculated one from the Materials Project"}, "ground_state": {"method": "r²SCAN", "program": "dft", "energy_above_hull_meV_per_atom": 15, "magnetic_order": "none"}, "notes_on_the_results": {"notes": ["No barrier is given for interstitial O in a neutral cell, since one candidate hop's saddle wasn't reached or wasn't sought, and the learned potential's rough energy halfway along it, 0.64 eV in this supercell, leaves open that this hop gives a lower path, once 0.19 eV is allowed for that energy's error. The search ran in the learned potential PET-MAD, in a supercell of 72 atoms that repeats every 10.6 Å, with the crystal's lattice held. The supercell is neutral, but its interstitial may pass charge to the crystal's bands, and a real one may be charged. In PET-MAD the perfect supercell is slightly unstable: relaxed from small random shifts, its atoms end up to 0.16 Å from their sites, and its energy falls by 2.4 meV per atom, or 0.17 eV in all. The hops are those of the distorted supercell, with one of each kind standing for the rest. As the potential relaxes it in this supercell, without DFT, the interstitial can rest in several forms. Form A is at (0.07, 0.26, 0.22), with 1 W at 1.92 Å and 1 O at 1.44 Å. Form B, which is 0.17 eV higher, is at (0.12, 0.33, 0.10), with 1 W at 1.90 Å and 1 O at 1.45 Å. Form C, which is 0.49 eV higher, is at (0.05, 0.66, 0.07), with 1 W at 1.92 Å and 1 O at 1.46 Å. Form D, which is 0.65 eV higher, is at (0.21, 0.29, 0.21), with 1 W at 1.93 Å and 1 O at 1.45 Å. Form E, which is 0.76 eV higher, is at (0.17, 0.53, 0.04), with 1 W at 1.90 Å and 1 O at 1.46 Å. In r²SCAN, form A is the lowest, and form B is 0.22 eV higher, form C is 0.53 eV higher and form E is 0.84 eV higher. Energies are counted from the interstitial's lowest form, and the potential's values, in the same supercell, are in brackets. Those values, all of the potential's other figures below and the lengths of the hops come from structures that the potential relaxed and DFT didn't. The interstitial's hops calculated in r²SCAN are one from form A to form B, in which 2 atoms move together, by 1.31 and 1.17 Å, with its saddle at 0.48 eV (0.56); one from form C to form C, in which 2 atoms move together, by 1.19 and 1.19 Å, at 0.55 eV (0.62); one from form C to form E, in which 2 atoms move together, by 1.22 and 1.19 Å, at 0.67 eV (0.70); one from form B to form E, in which 2 atoms move, but not in step, by 1.88 and 1.31 Å, at 0.79 eV (0.72). The potential's own energies, on structures that it relaxed and DFT didn't, give 0.72 eV in this supercell. Taken as they stand, DFT's give a path along c at 0.84 eV. That figure fails a check, so it may be far off, and doesn't count as a value. As the potential relaxes it, form A has equivalent places 0.5 Å apart, which the search counts as one. No saddle was sought for the step between them, so if the path needs that step, the barrier may be higher. The potential's own figures are also in doubt, since the interstitial's forms shift against each other by 0.36 eV between supercells of 72 and 288 atoms. Within one search, any second potential only recalculates the energies, with no atom moved, and its figures aren't given here.", "The remaining notes are on the crystal's structure and ground state.", "The crystal lies 15 meV per atom above another structure of this formula, a measured one (COD 2106293) in space group P-1."]}, "run_times": {"this_calculation": ["The learned potential PET-MAD, relaxations and nudged elastic bands for an interstitial's hops, then single points of the smaller cell in PET-OMat (73 atoms, at least 14 paths, minima and saddles relaxed again with 289 atoms): 4.4 h on 16 vCPUs (AMD EPYC).", "The learned potential PET-MAD, finite-difference Hessian to precondition DFT's steps, 8 runs (73 atoms): 68 to 80 s each on 4 vCPUs (AMD EPYC), summing to 10 min.", "r²SCAN single point, 17 runs (73 atoms, 1 k-point, spin-polarised): 31 to 47 s each on 4 vCPUs (AMD EPYC), summing to 10 min.", "Together these used 71 vCPU-hours."]}}